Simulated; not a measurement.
{"formula": "CsFeCr2O8", "space_group": "P-3", "property": "magnetic ground state among collinear orders", "method": {"name": "r²SCAN+U (U = 2.5 eV on Fe and 1 eV on Cr)", "program": "dft", "known_error": "On oxides and halides with a U in our tests, it told rightly whether a magnet has a net moment or is an antiferromagnet in 158 of 184, missed measured ordered moments by 0.3 μB on average, and gave an order to 10 of 11 that really have none. Its competing phases and elements may have used any of our builds. Put on one zero, their energies agreed within 0.13 meV per atom in nine of ten, but about one magnetic run in fifty ended in another state."}, "notes": ["The moments are spins alone, and a site's is that within a sphere whose radius is about 0.4 of its atom's shortest bond.", "A label such as O2 counts that element's sites, in the structure's order.", "In our tests on oxides, the gap in r²SCAN with a U missed measured ones by 0.5 eV on average, and was about as often too wide as too narrow.", "The nearest spins form triangles, whose three spins can't all be opposed. So a non-collinear order, which this search leaves out, may be lower."], "caution": "Some of these results are doubtful; see the notes after them.", "values": {"magnetic_order": "antiferromagnetic", "kind_of_order_is_decided_in_this_method": true, "net_moment_μB_per_formula_unit": 0.0, "site_moments_μB": {"Fe": [4.0, -4.0], "O2": [0.05, -0.05]}, "list_of_orders": [{"order": "the ground state's order (spins opposed in 2/3 of the Fe–Fe pairs at 5.31 Å and all at 8.21 Å)", "energy_meV_per_magnetic_atom": -3.8}, {"order": "spins opposed in 2/3 of the Fe–Fe pairs at 5.31 Å and none at 8.21 Å", "energy_meV_per_magnetic_atom": -3.8}, {"order": "spins opposed in none of the Fe–Fe pairs at 5.31 Å and all at 8.21 Å", "energy_meV_per_magnetic_atom": 0.0}, {"order": "parallel spins", "energy_meV_per_magnetic_atom": 0}]}, "structure": {"cell": {"a": 5.31, "c": 8.208}, "sites": [["Cs", "1a", 0, 0, 0], ["Fe", "1b", 0, 0, 0.5], ["Cr", "2d", "1/3", "2/3", 0.2945], ["O", "2d", "1/3", "2/3", 0.0994], ["O", "6g", 0.0898, 0.3375, 0.3572]], "relaxed_in": "r²SCAN+U (U = 2.5 eV on Fe and 1 eV on Cr)", "starting_structure": "a calculated one from the Alexandria database"}, "ground_state": {"method": "r²SCAN+U", "program": "dft", "energy_above_hull_meV_per_atom": 0}, "notes_on_the_results": {"notes": ["By their coarse meshes of k-points, the list's energies can be several meV off.", "Spins are opposed in 2/3 of the Fe–Fe pairs at 5.31 Å. The spins form alternating (011) layers, 4.0 Å apart.", "This is the lowest state found from five collinear starts. The list's distances and energies, per Fe, are from rougher runs with fewer k-points, on the structure relaxed from parallel spins. With the full k-points, and relaxed only where that promised a gain, this state lies 3.8 meV per Fe below parallel spins. Relaxing this order promised next to no gain, so its structure is the one to which the parallel start relaxed. The list leaves out the state without moments, which lies at +2939."]}}